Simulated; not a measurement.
{"formula": "AgMg2InSe4", "space_group": "I-42m", "property": "surface energy and band edges", "of": {"face": "(0 0 1)", "terminations": ["2 Se, with 2 Mg at 1.42 Å beneath it as cut", "AgIn, with 2 Se at 1.51 Å beneath it as cut"]}, "method": {"name": "r²SCAN+rVV10 on a slab", "program": "dft"}, "notes": ["The cut breaks 5.5 Ag–Se (2.65 Å) and 5.5 In–Se (2.59 Å) bonds per nm², for the two new faces together.", "The slab's two sides differ, so its energy and stress are their means, and any pair of numbers is in the order of the terminations.", "The slab is bare and stoichiometric. A learned potential (PET-OMat) chose its cut.", "The remaining notes are on the crystal's structure and ground state.", "r²SCAN+rVV10 puts Cu's and Ag's filled d levels too high, so such a compound's gap is typically 0.6 to 1.1 eV too narrow, and can close."], "caution": "Some of these results are doubtful; see the notes after them.", "values": {"mean_surface_energy_J_per_m2": null, "ionisation_energy_eV": null, "electron_affinity_eV": null}, "structure": {"cell": {"a": 6.051, "c": 11.708}, "sites": [["Ag", "2a", 0, 0, 0], ["Mg", "4d", 0, 0.5, 0.25], ["In", "2b", 0, 0, 0.5], ["Se", "8i", 0.2457, 0.2457, 0.371]], "relaxed_in": "r²SCAN+rVV10", "starting_structure": "a calculated one from the Alexandria database", "slab": {"atoms": 32, "thickness_A": 23.4, "surface_cell": {"a": 6.05, "b": 6.05, "gamma": 90.0}}}, "ground_state": {"method": "r²SCAN+rVV10", "program": "dft", "energy_above_hull_meV_per_atom": 17, "magnetic_order": "none"}, "notes_on_the_results": {"notes": ["As cut, the slab has an electric field inside, from a polar cut or from charge that passes between its sides, and it wasn't relaxed. Another termination of this face needn't have one. Such a field tilts a slab's levels, and makes its energy depend on its thickness. So its figures are unreliable, and none is given as a value."], "on_the_method": {"known_error": "None applies, since it gives no value."}}, "run_times": {"this_property": ["The learned potential PET-OMat, first guess at the structure, which DFT may not use (8 atoms): 10 s on 4 vCPUs (AMD EPYC).", "The learned potential PET-OMat, screening and relaxations of candidate slabs, 3 runs (at most 128 atoms): from 44 s (1 face) to 4.4 min (13 faces) on 16 vCPUs, summing to 6.2 min.", "r²SCAN+rVV10 single point, 8 runs: from 21 s (40 atoms, 9 k-points, cell with vacuum) to 1.7 min (32 atoms, 81 k-points, cell with vacuum) on 16 vCPUs (AMD EPYC), summing to 5.7 min.", "r²SCAN+rVV10 single point, 8 runs: from 8 s (8 atoms, 54 k-points) to 45 s (24 atoms, 16 k-points, cell with vacuum) on 4 vCPUs (AMD EPYC), summing to 3.9 min.", "r²SCAN+rVV10 relaxation in a fixed cell, 6 runs (cell with vacuum): from 18 s (32 atoms, 9 k-points, 3 steps) to 88 s (64 atoms, 6 k-points, 5 steps) on 16 vCPUs (AMD EPYC), summing to 4.1 min.", "r²SCAN+rVV10 single point with band energies, 3 runs (cell with vacuum): from 38 s (32 atoms, 16 k-points, bands at 16 k-points) to 2.9 min (64 atoms, 8 k-points, bands at 14 k-points) on 16 vCPUs (AMD EPYC), summing to 4.3 min.", "r²SCAN+rVV10 single point with band energies, 2 runs (8 atoms, bands at 1 k-point): 6 s (32 k-points) and 7 s (75 k-points) on 4 vCPUs (AMD EPYC).", "HSE06 single point (8 atoms, 75 k-points): 14 s on 16 vCPUs (AMD EPYC).", "HSE06 single point, 2 runs (24 atoms, 4 k-points, cell with vacuum): 4.8 to 5.6 min each on 16 vCPUs (AMD EPYC).", "HSE06 single point (48 atoms, 2 k-points, cell with vacuum): 9.7 min on 32 vCPUs (AMD EPYC).", "Together these used 14 vCPU-hours.", "These runs were for 4 cuts of its faces together."]}}